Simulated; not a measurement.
{"formula": "Mg2CdZn2S5", "space_group": "I-4m2", "property": "Seebeck coefficient against doping and temperature", "of": {"carriers": "holes"}, "method": {"name": "Boltzmann equation at a constant relaxation time, on r²SCAN's bands with spin–orbit coupling", "program": "The DFT code and BoltzTraP2 26.3.1", "known_error": "In our only tests with gaps over 1 eV in r²SCAN, on three oxides and TiCoSb, whose gaps reach 2.2 eV, it fell short of all 14 measured coefficients, typically by a third. Our checks add no k-points between the lines that a note describes, so a value can occasionally be off by several times what they show, above all where many bands cross near an edge, as in a supercell."}, "notes": ["Each mass is that of one parabolic band with as many holes and the same conductivity or Seebeck coefficient.", "The values without an axis are for grains of all orientations side by side.", "While one sign of carrier conducts, the coefficient depends on how the relaxation time changes with energy, and not on its length. The second set of values has scattering in proportion to the density of states, which in doped crystals missed measurements by more, nearly always falling short, and sometimes had the wrong sign.", "Doping only moves the Fermi level in the static crystal's bands, which is crude at 10²¹ per cm³. Phonon drag and polarons are left out, and whether the crystal can be so doped or so heated isn't calculated.", "The remaining notes are on the crystal's structure and ground state.", "The gap in r²SCAN is typically 20 to 30% too narrow, by our tests."], "caution": "Some of these results are doubtful; see the notes after them.", "structure": {"cell": {"a": 3.943, "c": 28.148}, "sites": [["Mg", "4e", 0, 0, 0.3931], ["Cd", "2a", 0, 0, 0], ["Zn", "4e", 0, 0, 0.2041], ["S", "2c", 0, 0.5, 0.25], ["S", "4f", 0, 0.5, 0.0562], ["S", "4f", 0, 0.5, 0.6581]], "relaxed_in": "r²SCAN", "starting_structure": "a calculated one, made by putting other elements into a structure from the Materials Project or the Crystallography Open Database and relaxing it with the learned potential PET-OMat"}, "values": {"net_doping_per_cm3": [1e+18, 1e+19, 1e+20, 1e+21], "seebeck_coefficient_microvolt_per_K": {"300 K": [647, 449, 254, 87], "600 K": [730, 531, 334, 150], "900 K": [781, 583, 385, 196]}, "seebeck_coefficient_with_scattering_by_density_of_states_microvolt_per_K": {"300 K": [576, 380, 204, 76], "600 K": [691, 493, 298, 121], "900 K": [740, 542, 345, 157]}, "seebeck_coefficient_by_axis_microvolt_per_K": {"a": {"300 K": [652, 454, 261, 98], "600 K": [740, 542, 345, 160], "900 K": [791, 593, 395, 204]}, "c": {"300 K": [632, 434, 237, 45], "600 K": [689, 490, 292, 100], "900 K": [732, 534, 336, 147]}}, "conductivity_over_relaxation_time_1e18_per_ohm_m_s": {"300 K": [0.017, 0.17, 1.7, 14], "600 K": [0.015, 0.15, 1.5, 14], "900 K": [0.014, 0.14, 1.4, 14]}, "conductivity_over_relaxation_time_by_axis_1e18_per_ohm_m_s": {"a": {"300 K": [0.019, 0.19, 1.9, 17], "600 K": [0.018, 0.18, 1.8, 18], "900 K": [0.018, 0.18, 1.8, 17]}, "c": {"300 K": [0.014, 0.14, 1.3, 8.6], "600 K": [0.0095, 0.095, 0.92, 6.9], "900 K": [0.0072, 0.072, 0.71, 5.8]}}, "fermi_level_below_the_valence_band_top_eV": {"300 K": [-0.12, -0.06, 0.0, 0.1], "600 K": [-0.31, -0.19, -0.07, 0.09], "900 K": [-0.52, -0.34, -0.16, 0.05]}, "conductivity_mass_in_electron_masses": {"300 K": [1.6, 1.6, 1.7, 2.0], "600 K": [1.9, 1.9, 1.9, 2.0], "900 K": [2.0, 2.0, 2.0, 2.1]}, "seebeck_mass_in_electron_masses": {"300 K": [3.3, 3.3, 3.3, 3.1], "600 K": [3.1, 3.1, 3.1, 3.0], "900 K": [3.1, 3.1, 3.1, 3.1]}, "highest_power_factor_over_relaxation_time_1e10_W_per_m_K2_s": {"300 K": 13, "600 K": 31, "900 K": 52}, "doping_at_that_power_factor_per_cm3": {"300 K": 3e+20, "600 K": 1e+21, "900 K": 1e+21}, "seebeck_coefficient_at_that_power_factor_microvolt_per_K": {"300 K": 166, "600 K": 150, "900 K": 196}, "gap_of_these_bands_eV": 2.79}, "ground_state": {"method": "r²SCAN", "program": "dft", "energy_above_hull_meV_per_atom": 26, "magnetic_order": "none"}, "notes_on_the_results": {"notes": ["The bands have a gap of 2.79 eV, against a gap of 2.81 eV without spin–orbit coupling.", "The sums count the calculated bands' states within 1.2 eV of the band edges, with BoltzTraP2's limit on the Fermi function's argument (fd._FD_XMAX) set to 60. For the second set, our script finds the mean squared velocity at each energy in bins of 0.005 meV, on up to eight randomly shifted k-meshes.", "BoltzTraP2 interpolated the bands from 447 k-points that symmetry leaves distinct, and misses further points near the edges by about 1 meV. The crystal's lattice planes lie up to 14.1 Å apart, so each k-point near a band edge was put on a line of 16 across the zone, at right angles to those planes. As a check, the sums were repeated with lines of half as many, and with a Fourier series that is smoother from one line to the next, each time with other random shifts. That changes the given tables of Seebeck coefficients and conductivities by 2% or less, with a coefficient's size taken as at least 86 μV/K and at most 500.", "The highest power factor is sought among the dopings of 10¹⁷ to 10²¹ per cm³ that give the coefficient the carriers' own sign, and leave the Fermi level within 0.5 eV of the gap. At 600 and 900 K it is still rising at one of those limits."]}, "run_times": {"this_property": ["r²SCAN+SOC single point with band energies, 3 runs (10 atoms, 49 k-points): from 16 s (bands at 30 k-points) to 30 s (bands at 79 k-points) on 16 vCPUs (AMD EPYC), summing to 67 s.", "r²SCAN+SOC single point with band energies, 2 runs (10 atoms, 49 k-points): 3.6 min (bands at 168 k-points) and 5.5 min (bands at 169 k-points) on 4 vCPUs (Intel Xeon).", "BoltzTraP2, band interpolation and Boltzmann transport, 3 runs (10 atoms, 22 bands): from 18 s (244 irreducible k-points) to 35 s (447 irreducible k-points) on 4 vCPUs (AMD EPYC), summing to 76 s.", "Together these used 60 vCPU-minutes."]}}